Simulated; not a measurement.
{"formula": "TiMnSn", "space_group": "P6_3/mmc", "property": "electric field gradients and quadrupole couplings", "method": {"name": "r²SCAN", "program": "dft", "known_error": "In our tests on 74 crystals, none a known magnet or with a U, 83 quadrupole couplings lay typically 10% from the measured ones, but small ones can be far off, and in four salts with nearly degenerate d orbitals Fe's Mössbauer splittings were mostly 1.6 to 3 times too large."}, "notes": ["The gradients are for atoms at rest. Vzz is the tensor's principal value of largest size. A coupling is the size of eQVzz/h, for the isotope's tabulated quadrupole moment Q (Stone, IAEA, INDC(NDS)-0833, 2021).", "Spin–orbit coupling is left out, which can move the gradients at and beside Sn. In our tests it moved some heavy elements' by next to nothing, and Bi's in Bi₂Se₃ by over half.", "The gradients are those of the magnetic state, whose order, uneven filling of the orbitals or slight distortion can give a site a gradient or an asymmetry that the structure's symmetry forbids. Where it makes a site's atoms differ, the largest is given. An NQR line leaves out the hyperfine field of that order, which would split it.", "The remaining notes are on the crystal's structure and ground state.", "r²SCAN can give a metal moments that are too large, or that the real one lacks, and can choose the wrong order.", "r²SCAN's large moments on Mn made several metals' volumes over 5% too large in our tests."], "caution": "Some of these results are doubtful; see the notes after them.", "structure": {"cell": {"a": 4.601, "c": 5.775}, "sites": [["Ti", "2a", 0, 0, 0], ["Mn", "2c", "1/3", "2/3", 0.25], ["Sn", "2d", "1/3", "2/3", 0.75]], "relaxed_in": "r²SCAN", "starting_structure": "a calculated one from the Alexandria database"}, "values": {"sites": {"Ti": {"Vzz_1e21_V_per_m2": -1.65, "asymmetry": 0.0, "isotope": "49Ti", "quadrupole_coupling_size_MHz": 9.85, "highest_NQR_line_MHz": 2.11}, "Mn": {"Vzz_1e21_V_per_m2": 3.09, "asymmetry": 0.0, "Vzz_axis": "along c (towards a neighbouring Sn)", "isotope": "55Mn", "quadrupole_coupling_size_MHz": 24.6, "highest_NQR_line_MHz": 7.39}, "Sn": {"Vzz_1e21_V_per_m2": 10.8, "asymmetry": 0.0}}}, "ground_state": {"method": "r²SCAN", "program": "dft", "energy_above_hull_meV_per_atom": 0, "magnetic_order": "ferrimagnetic"}, "notes_on_the_results": {"notes": ["By Löwdin's projections, Mn's d orbitals hold 5.69 electrons, and dxy + dx²−y² − (dxz + dyz)/2 − dz² is +0.05, with z along the axis of Vzz. These counts move charge from anions to cations, so they compare only between sites with like neighbours, and to about 0.03 electron. A positive imbalance makes Vzz more positive, but uneven p orbitals, which aren't counted, often outweigh it.", "At Ti and Sn, a coarser mesh of k-points may change the gradient by up to a quarter, or by 0.04 × 10²¹ V/m² where it is small."]}, "run_times": {"this_property": ["r²SCAN single point with electric field gradients, 2 runs (6 atoms, spin-polarised): 27 s (2,156 k-points) and 70 s (4,536 k-points) on 16 vCPUs (Intel Xeon).", "r²SCAN single point (6 atoms, 1,089 k-points, spin-polarised): 35 s on 4 vCPUs (AMD EPYC).", "Together these used 28 vCPU-minutes."]}}